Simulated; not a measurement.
{"formula": "Ba2InIrO6", "space_group": "C2/m", "property": "Bader charges", "method": {"name": "r²SCAN, with Bader's analysis of the density", "program": "our DFT code", "known_error": "In our tests on over 100 crystals, our DFT code's and VASP's mean charges of an element differed by 0.01 e in the median, and by about 0.3 e at most, in perchlorates, where our DFT code's match a calculation with all the electrons."}, "notes": ["Sites are numbered by element in the order of the structure's list, and are given only where an element's atoms differ by 0.05 e or more.", "A Bader charge is not an oxidation state: in a salt it's usually smaller, and in an alloy it also counts how the atoms share the space.", "Our own script averages the atoms' charges, and gives any maximum of the density on a bond between two like atoms of a non-metal or metalloid to those atoms.", "The values leave out spin–orbit coupling.", "The remaining notes are on the crystal's structure and ground state.", "A real form can lie above another if it is made at high pressure or temperature. DFT can also misrank two forms, as r²SCAN puts rutile above anatase, and hcp Co above bcc.", "With spin–orbit coupling a gap in r²SCAN is usually too narrow, so it needn't be nearer the real one than the gap without.", "The magnetic orders were compared without spin–orbit coupling, which is strong on Ir, and can change which is lowest.", "r²SCAN can choose the wrong magnetic order, or give one to a crystal that really has none."], "caution": "The crystal's structure or ground state is in some doubt; see the notes after the results.", "structure": {"cell": {"a": 10.168, "b": 5.855, "c": 14.577, "beta": 90.35}, "sites": [["Ba", "4i", 0.0037, 0, 0.758], ["Ba", "4i", 0.3327, 0, 0.9085], ["Ba", "4i", 0.3412, 0, 0.5999], ["In", "2a", 0, 0, 0], ["In", "4i", 0.325, 0, 0.3513], ["Ir", "2c", 0, 0, 0.5], ["Ir", "4i", 0.3354, 0, 0.1587], ["O", "4i", 0.1304, 0, 0.3994], ["O", "4i", 0.1779, 0, 0.0791], ["O", "4i", 0.4843, 0, 0.2492], ["O", "8j", 0.0796, 0.2578, 0.9131], ["O", "8j", 0.1021, 0.2384, 0.5626], ["O", "8j", 0.2435, 0.2682, 0.7597]], "relaxed_in": "r²SCAN", "starting_structure": "a measured one from the Crystallography Open Database"}, "values": {"mean_charges_e": {"Ba": 1.61, "In": 1.96, "Ir": 2.01, "O": -1.2}, "charges_of_unlike_sites_e": {"In1": 2.03, "In2": 1.92, "Ir1": 2.08, "Ir2": 1.97}, "mean_basin_volumes_Å3": {"Ba": 22.5, "In": 11.1, "Ir": 11.0, "O": 12.9}}, "ground_state": {"method": "r²SCAN", "program": "our DFT code", "energy_above_hull_meV_per_atom": 16, "magnetic_order": "ferromagnetic"}, "notes_on_the_results": {"notes": ["The remaining notes are on the crystal's structure and ground state.", "The crystal's relaxation began in space group P-3m1 with 30 atoms in the primitive cell, and didn't keep that symmetry.", "The crystal lies 16 meV per atom above another structure of this formula, one from Alexandria in space group Fm-3m.", "Without a U, the gap in r²SCAN of a compound with moments on an open d shell can be several times too narrow.", "By the formula's charges, its Ir has four 5d electrons, and in an octahedron spin–orbit coupling usually leaves such an ion with no moment (J = 0). So the real crystal may well have no moments on Ir, and no order of them. In our tests K₂OsBr₆ and Ba₂YIrO₆ kept their moments even with the coupling, though both are really non-magnetic (Warzanowski et al., doi:10.1103/PhysRevB.108.125120, 2023; and Hammerath et al., arXiv:1707.06027, 2017)."]}, "run_times": {"this_property": ["Our DFT code, r²SCAN single point with Bader charges (60 atoms, 144 k-points, spin-polarised): 11 min on 16 vCPUs (AMD EPYC)."]}}